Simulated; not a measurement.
{"formula": "Tl2PbHg2Se4", "space_group": "C2/m", "property": "Bader charges", "method": {"name": "r²SCAN+rVV10, with Bader's analysis of the density", "program": "our DFT code", "known_error": "In our tests on over 100 crystals, our DFT code's and VASP's mean charges of an element differed by 0.01 e in the median, and by about 0.3 e at most, in perchlorates, where our DFT code's match a calculation with all the electrons."}, "notes": ["Sites are numbered by element in the order of the structure's list, and are given only where an element's atoms differ by 0.05 e or more.", "A Bader charge is not an oxidation state: in a salt it's usually smaller, and in an alloy it also counts how the atoms share the space.", "Our own script averages the atoms' charges, and gives any maximum of the density on a bond between two like atoms of a non-metal or metalloid to those atoms.", "The values leave out spin–orbit coupling.", "The remaining notes are on the crystal's structure and ground state.", "Without spin–orbit coupling, a narrow gap in r²SCAN+rVV10 of a compound of Sb, Te, Hg or Tl can be too wide as well as too narrow."], "structure": {"cell": {"a": 16.164, "b": 4.307, "c": 7.875, "beta": 109.71}, "sites": [["Tl", "4i", 0.1218, 0, 0.5513], ["Pb", "2a", 0, 0, 0], ["Hg", "4i", 0.3307, 0, 0.0038], ["Se", "4i", 0.2093, 0, 0.2124], ["Se", "4i", 0.4823, 0, 0.2635]], "relaxed_in": "r²SCAN+rVV10", "starting_structure": "a calculated one from the Alexandria database"}, "values": {"mean_charges_e": {"Tl": 0.58, "Pb": 0.95, "Hg": 0.33, "Se": -0.69}, "charges_of_unlike_sites_e": {"Se1": -0.63, "Se2": -0.76}, "mean_basin_volumes_Å3": {"Tl": 31.1, "Pb": 24.3, "Hg": 23.7, "Se": 31.0}}, "ground_state": {"method": "r²SCAN+rVV10", "program": "our DFT code", "energy_above_hull_meV_per_atom": 52, "magnetic_order": "none"}, "run_times": {"this_property": ["Our DFT code, r²SCAN+rVV10 single point with Bader charges (9 atoms, 160 k-points): 38 s on 4 vCPUs (Intel Xeon)."]}}